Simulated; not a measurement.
{"formula": "LaIrCuAl5", "space_group": "Imm2", "property": "plasma frequency and Fermi velocity", "method": {"name": "r²SCAN", "program": "The DFT code and BoltzTraP2 26.3.1", "known_error": "In our tests on 28 metals, its plasma frequencies missed the measured ones by 13% in the median and were mostly too high, most of all in the magnets Fe and FeSn, at 1.7 and 2.6 times the measured."}, "notes": ["BoltzTraP2 interpolated the bands from 244 irreducible k-points. The sums over the Fermi surface are at 300 K, without spin–orbit coupling. The plasma frequency is Drude's, unscreened. All electrons are taken to have one mean free path λ, which isn't calculated. Correlations that make electrons heavier are left out."], "values": {"plasma_frequency_eV": 4.47, "rms_fermi_velocity_1e5_m_per_s": 6.65, "resistivity_times_mean_free_path_1e-16_ohm_m2": 17.2, "lowest_plasma_frequency_eV": 4.03, "highest_plasma_frequency_eV": 4.84, "resistivity_times_mean_free_path_along_best_axis_1e-16_ohm_m2": 13.5, "resistivity_times_mean_free_path_along_worst_axis_1e-16_ohm_m2": 21.9}, "structure": {"cell": {"a": 4.076, "b": 7.175, "c": 9.867}, "sites": [["La", "2a", 0, 0, 0], ["Ir", "2b", 0, 0.5, 0.2294], ["Cu", "2b", 0, 0.5, 0.7503], ["Al", "2b", 0, 0.5, 0.9878], ["Al", "4d", 0, 0.1867, 0.6525], ["Al", "4d", 0, 0.1897, 0.3407]], "relaxed_in": "r²SCAN", "starting_structure": "a calculated one from the Open Quantum Materials Database"}, "ground_state": {"method": "r²SCAN", "program": "dft", "energy_above_hull_meV_per_atom": 25, "magnetic_order": "none"}, "notes_on_the_results": {"notes": ["The plasma frequency is 4.84 eV along a, 4.51 along c and 4.03 along b, with a root mean square of 4.47. On their own k-mesh, these sums have 0.31 states per eV and atom at the Fermi level.", "The resistivity times λ is 13.5 × 10⁻¹⁶ Ω m² along a, 18.2 along c and 21.9 along b, with a harmonic mean of 17.2."]}, "run_times": {"this_property": ["r²SCAN single point with band energies (8 atoms, 288 k-points, bands at 98 k-points): 20 s on 4 vCPUs (AMD EPYC).", "r²SCAN single point with band energies, 2 runs (8 atoms, 288 k-points): 10 s (bands at 244 k-points) and 13 s (bands at 320 k-points) on 16 vCPUs (AMD EPYC).", "BoltzTraP2, band interpolation and Boltzmann transport, 2 runs (8 atoms, 5 bands): 6 s (98 irreducible k-points) and 7 s (244 irreducible k-points) on 4 vCPUs (AMD EPYC).", "Together these used 8.3 vCPU-minutes."]}}